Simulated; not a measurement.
{"material": "ZrGa on ZnO(0001)", "family": "contacts to zinc oxide and gallium oxide", "design": {"semiconductor": "ZnO", "face": "(0001)", "contact": "ZrGa"}, "name": "ZrGa on ZnO(0001)", "semiconductor": "ZnO", "semiconductor_face": "(0001)", "contact": "ZrGa", "contact_structure": "relaxed from COD 1522708", "contact_space_group": "I4_1/amd", "spin": "none, so any magnetic order is left out", "terminating_element": null, "segregated_element": null, "method": "Periodic cells of alternating semiconductor and contact, each with two interfaces and its own orientation of the contact, which takes the strain. The learned potential PET-MAD chose each cell's endings and arrangement. Our DFT code then relaxed all but the semiconductor's middle in r²SCAN (PAW, 480 eV). A barrier joins r²SCAN's Fermi level to the bulk's HSE06 band edges through the electrostatic potential in that middle, with spin–orbit coupling in the valence edge. It is the named face's, and the interface energy is the mean of that face's and the opposite one's. The interface energy is against the bulk semiconductor and the strained contact, whose strain energy is the learned potential's, at the chemical potentials given, which are in the middle of any range that is left free, and against the pure element for any added atoms. That with no reservoir has each cell at the potentials that favour it least, of those that the two crystals allow. A relaxation has settled once its forces are under 0.12 eV/Å and the next step promises under 0.03 eV, or once they are under 0.35 eV/Å and two steps have gained under 0.03 eV.", "check_against_measurements": {"summary": "This method failed its comparison with measurements on such contacts. Against published electron barriers of 28 contacts on ZnO and β-Ga₂O₃, it was 0.57 eV off (root mean square), and 0.28 eV too low on average. The difference between two contacts was 0.75 eV off, which is worse than the 0.25 eV of predicting none, as it makes barriers vary with the metal far more than measured ones do. Compounds and interface energies are unchecked. That comparison came before the search was made to favour stoichiometric faces, and a rerun of most of its cases was still worse than predicting none. The calculated gaps of ZnO and β-Ga₂O₃ are only 2.50 and 4.19 eV, against a measured 3.35 (as quoted in Allen's thesis, University of Canterbury, 2008) and 4.88 (as quoted by Mock et al., Physical Review B 96, 245205, 2017), so hole barriers are probably too low. So these values are this method's, and aren't known to be a real contact's.", "properties": {}}, "notes": ["on this polar face the barrier is rough, as the potential's slope in the semiconductor's middle is followed in a straight line to the face", "every interface is clean and at 0 K; the search lets the outer 3 to 4 Å of each crystal mix, which for a reactive metal can take up most or all of the contact, as that may be only 11 Å thick", "the search is short and can miss the lowest arrangement, and the barriers have no image lowering or band bending", "the k-mesh is shifted to leave out the zone's centre, so states at a band's very edge aren't sampled; a negative barrier means that the Fermi level lies in the band, and its size is rough", "VASP supplied the band edges' small steps from the k-mesh to the true extrema, and the spin–orbit shift", "in choosing the cells, any more or less O than a stoichiometric face has was priced at whichever end of the semiconductor's range of chemical potentials favours it least", "the search could add or remove outer atoms, so the element that meets the contact needn't be the one that usually ends this face"], "caution": "Some of these results are doubtful; see the notes after them.", "electron_barrier_eV": 0.05, "hole_barrier_eV": 2.45, "hse06_band_gap_eV": 2.5, "interface_energy_J_per_m2": -3.8, "interface_energy_with_no_reservoir_J_per_m2": -1.14, "values_are": "means over the cells", "cells_without_a_result": 0, "barrier_standard_error_eV": 0.27, "barrier_standard_error_is": "from the 0.27 eV by which such a contact's cells usually scatter", "chemical_potentials_against_the_elements_eV": {"Zn": -1.64, "O": -1.64, "Zr": -0.73, "Ga": -0.73}, "cells": [{"contact_face": "(001)", "contact_strains_percent": [2.4, -1.5], "area_angstrom2": 45.4, "formula": "Ga20O47Zn40Zr25", "electron_barrier_eV": 0.05, "hole_barrier_eV": 2.45, "interface_energy_J_per_m2": -3.8, "rough_electron_barrier_at_the_opposite_face_eV": -0.51, "depth_of_the_deepest_atom_whose_bonding_differs_from_the_bulks_angstrom": 5.2, "k_mesh": [6, 4, 1], "largest_force_eV_per_angstrom": 0.081, "relaxation_settled": true, "thickest_mixed_layer_angstrom": 3.1, "contact_atoms": 45, "contact_atoms_over_3.6_angstrom_from_the_semiconductors": 26, "structure_from_the_learned_potential": {"lattice_angstrom": [[0.0, 5.61, 0.0], [-8.097, -2.805, 0.0], [-3.59, 1.495, 42.15]], "species": ["Zr", "Zr", "Zr", "O", "O", "Zr", "Zr", "Zr", "Ga", "Ga", "O", "O", "O", "O", "O", "Zn", "Zn", "Zn", "Zn", "Zn", "O", "O", "O", "O", "O", "Zn", "Zn", "Zn", "Zn", "Zn", "O", "O", "O", "O", "O", "Zn", "Zn", "Zn", "Zn", "Zn", "O", "O", "O", "O", "O", "Zn", "Zn", "Zn", "Zn", "Zn", "O", "O", "O", "O", "O", "Zn", "Zn", "Zn", "Zn", "Zn", "O", "O", "O", "O", "O", "Zn", "Zn", "Zn", "Zn", "Zn", "O", "O", "O", "O", "O", "Zn", "Zn", "Zn", "Zn", "Zn", "Zn", "Zn", "O", "Zn", "Zn", "Zn", "Zr", "O", "O", "O", "O", "Zr", "Zr", "Zr", "O", "O", "O", "O", "O", "Zr", "Zr", "Zr", "Ga", "Ga", "Ga", "Ga", "Ga", "Ga", "Zr", "Zr", "Zr", "Zr", "Zr", "Zr", "Ga", "Ga", "Ga", "Ga", "Ga", "Ga", "Zr", "Zr", "Zr", "Zr", "Zr", "Zr", "Ga", "Ga", "Ga", "Ga", "Ga", "Ga"], "cartesian_positions_angstrom": [[-6.472, 2.743, -15.325], [-3.761, 0.046, -15.221], [-0.924, 2.949, -15.218], [-7.602, 1.358, -13.938], [-6.412, -2.205, -13.151], [-6.43, -0.11, -13.129], [-4.358, 2.931, -13.012], [-0.488, 0.067, -13.022], [-3.439, 0.142, -12.553], [-1.578, 2.664, -12.548], [-6.472, 0.015, -10.992], [-0.057, 5.58, -10.947], [-4.808, 2.816, -10.919], [-3.278, 0.021, -10.607], [-1.579, 2.806, -10.574], [-6.469, 1.891, -10.248], [-8.024, -0.971, -10.135], [-4.919, -0.954, -10.117], [-3.258, 1.906, -10.032], [-1.626, 4.702, -10.044], [-6.476, 1.874, -8.29], [-8.063, -0.951, -8.197], [-4.882, -0.942, -8.184], [-3.252, 1.878, -8.102], [-1.606, 4.684, -8.114], [-1.594, 2.791, -7.502], [-6.478, 0.03, -7.516], [-3.254, -0.012, -7.49], [-8.065, 2.8, -7.5], [-4.891, 2.803, -7.495], [-6.479, 0.01, -5.569], [-3.244, -0.002, -5.538], [-4.869, 2.807, -5.55], [0.009, 0.002, -5.554], [-1.612, 2.802, -5.546], [0.005, 1.87, -4.889], [-4.866, -0.933, -4.889], [-6.479, 1.868, -4.881], [-1.618, 4.674, -4.894], [-3.239, 1.873, -4.894], [0.0, 1.87, -2.929], [-4.858, -0.935, -2.929], [-6.478, 1.87, -2.929], [-1.619, 4.675, -2.929], [-3.239, 1.87, -2.929], [-6.478, 0.0, -2.296], [-3.239, 0.0, -2.296], [-4.858, 2.805, -2.296], [0.0, 0.0, -2.296], [-1.619, 2.805, -2.296], [-6.478, 0.0, -0.316], [-3.239, 0.0, -0.316], [-4.858, 2.805, -0.316], [0.0, 0.0, -0.316], [-1.619, 2.805, -0.316], [0.0, 1.87, 0.316], [-4.858, -0.935, 0.316], [-6.478, 1.87, 0.316], [-1.619, 4.675, 0.316], [-3.239, 1.87, 0.316], [0.0, 1.87, 2.296], [-4.858, -0.935, 2.296], [-6.478, 1.87, 2.296], [-1.619, 4.675, 2.296], [-3.239, 1.87, 2.296], [-6.478, 0.0, 2.929], [-3.239, 0.0, 2.929], [-4.858, 2.805, 2.929], [0.0, 0.0, 2.929], [-1.619, 2.805, 2.929], [-6.462, 0.015, 4.925], [-3.262, -0.041, 4.937], [-4.858, 2.801, 4.908], [-0.02, 0.015, 4.924], [-1.628, 2.811, 4.907], [-0.006, 1.895, 5.542], [-4.847, -0.993, 5.698], [-6.492, 1.911, 5.579], [-1.629, 4.639, 5.639], [-3.247, 1.855, 5.478], [-6.078, 0.256, 7.528], [-0.064, 4.666, 7.852], [-2.979, 1.869, 7.476], [-2.373, 0.06, 7.803], [-0.107, 1.782, 8.142], [-5.998, 3.315, 7.858], [-3.022, 3.02, 9.074], [-3.232, -0.603, 9.483], [-0.826, 3.274, 9.371], [-5.025, 2.746, 9.601], [-2.466, 1.81, 10.591], [-3.358, 0.159, 11.392], [-6.008, 2.996, 11.348], [-0.677, 2.779, 11.386], [-7.235, 1.275, 11.91], [-2.103, 4.206, 12.027], [-7.961, -1.878, 11.524], [-5.221, -0.746, 11.658], [-4.542, 1.773, 12.207], [-5.869, 0.34, 13.45], [-3.23, 2.864, 13.653], [-0.559, -0.107, 13.361], [-0.514, 2.723, 14.391], [-3.2, 0.097, 14.41], [-6.022, 3.089, 14.408], [-7.321, 1.534, 15.893], [-4.614, -1.246, 15.978], [-1.901, 1.486, 16.007], [-1.911, 4.275, 16.568], [-7.304, -1.269, 16.661], [-4.609, 1.562, 16.557], [-7.309, 1.522, 18.736], [-4.61, -1.287, 18.767], [-1.909, 1.515, 18.781], [-1.91, 4.326, 19.419], [-7.304, -1.282, 19.455], [-4.614, 1.516, 19.42], [-0.558, 2.931, 21.066], [-5.958, 2.916, 21.08], [-3.261, 0.116, 21.086], [-0.56, 0.118, 21.748], [-5.956, 0.12, 21.77], [-3.26, 2.923, 21.732], [-3.265, 0.114, 23.938], [-0.544, 2.899, 23.875], [-5.958, 2.961, 23.914], [-3.266, 2.913, 24.513], [-0.524, 0.13, 24.557], [-5.977, 0.142, 24.612], [-1.838, 4.224, 26.058], [-7.304, -1.267, 26.314], [-4.68, 1.664, 26.2]]}, "structure_relaxed_in_r2scan": {"lattice_angstrom": [[0.0, 5.61, 0.0], [-8.097, -2.805, 0.0], [-3.587, 1.522, 42.105]], "species": ["Zr", "Zr", "Zr", "O", "O", "Zr", "Zr", "Zr", "Ga", "Ga", "O", "O", "O", "O", "O", "Zn", "Zn", "Zn", "Zn", "Zn", "O", "O", "O", "O", "O", "Zn", "Zn", "Zn", "Zn", "Zn", "O", "O", "O", "O", "O", "Zn", "Zn", "Zn", "Zn", "Zn", "O", "O", "O", "O", "O", "Zn", "Zn", "Zn", "Zn", "Zn", "O", "O", "O", "O", "O", "Zn", "Zn", "Zn", "Zn", "Zn", "O", "O", "O", "O", "O", "Zn", "Zn", "Zn", "Zn", "Zn", "O", "O", "O", "O", "O", "Zn", "Zn", "Zn", "Zn", "Zn", "Zn", "Zn", "O", "Zn", "Zn", "Zn", "Zr", "O", "O", "O", "O", "Zr", "Zr", "Zr", "O", "O", "O", "O", "O", "Zr", "Zr", "Zr", "Ga", "Ga", "Ga", "Ga", "Ga", "Ga", "Zr", "Zr", "Zr", "Zr", "Zr", "Zr", "Ga", "Ga", "Ga", "Ga", "Ga", "Ga", "Zr", "Zr", "Zr", "Zr", "Zr", "Zr", "Ga", "Ga", "Ga", "Ga", "Ga", "Ga"], "cartesian_positions_angstrom": [[-6.491, 2.702, -15.305], [-3.801, 0.01, -15.164], [-0.926, 2.922, -15.2], [-7.644, 1.303, -13.906], [-6.422, -2.22, -13.124], [-6.412, -0.165, -13.166], [-4.342, 2.933, -13.066], [-0.5, 0.042, -13.031], [-3.36, 0.212, -12.522], [-1.692, 2.555, -12.511], [-6.459, 0.025, -11.018], [-0.07, 5.599, -10.926], [-4.803, 2.834, -10.912], [-3.308, 0.03, -10.578], [-1.55, 2.815, -10.572], [-6.462, 1.902, -10.278], [-8.001, -0.957, -10.144], [-4.935, -0.953, -10.108], [-3.256, 1.935, -10.035], [-1.641, 4.713, -10.061], [-6.475, 1.871, -8.303], [-8.056, -0.948, -8.194], [-4.886, -0.942, -8.166], [-3.25, 1.888, -8.097], [-1.608, 4.69, -8.118], [-1.588, 2.797, -7.515], [-6.478, 0.038, -7.516], [-3.254, -0.006, -7.502], [-8.062, 2.801, -7.515], [-4.896, 2.802, -7.5], [-6.479, 0.011, -5.558], [-3.244, -0.002, -5.537], [-4.87, 2.805, -5.543], [0.01, 0.0, -5.554], [-1.61, 2.802, -5.546], [0.005, 1.869, -4.899], [-4.864, -0.932, -4.898], [-6.48, 1.87, -4.887], [-1.617, 4.675, -4.905], [-3.237, 1.874, -4.905], [0.0, 1.87, -2.929], [-4.858, -0.935, -2.929], [-6.478, 1.87, -2.929], [-1.619, 4.675, -2.929], [-3.239, 1.87, -2.929], [-6.478, 0.0, -2.296], [-3.239, 0.0, -2.296], [-4.858, 2.805, -2.296], [0.0, 0.0, -2.296], [-1.619, 2.805, -2.296], [-6.478, 0.0, -0.316], [-3.239, 0.0, -0.316], [-4.858, 2.805, -0.316], [0.0, 0.0, -0.316], [-1.619, 2.805, -0.316], [0.0, 1.87, 0.316], [-4.858, -0.935, 0.316], [-6.478, 1.87, 0.316], [-1.619, 4.675, 0.316], [-3.239, 1.87, 0.316], [0.0, 1.87, 2.296], [-4.858, -0.935, 2.296], [-6.478, 1.87, 2.296], [-1.619, 4.675, 2.296], [-3.239, 1.87, 2.296], [-6.478, 0.0, 2.929], [-3.239, 0.0, 2.929], [-4.858, 2.805, 2.929], [0.0, 0.0, 2.929], [-1.619, 2.805, 2.929], [-6.435, 0.061, 4.894], [-3.221, 0.01, 4.932], [-4.812, 2.841, 4.896], [0.027, 0.093, 4.921], [-1.608, 2.881, 4.89], [-0.01, 1.985, 5.611], [-4.802, -0.947, 5.648], [-6.45, 1.971, 5.568], [-1.567, 4.711, 5.639], [-3.203, 1.906, 5.511], [-6.269, 0.135, 7.341], [-0.158, 4.545, 7.988], [-2.97, 1.882, 7.491], [-2.354, 0.078, 7.846], [-0.105, 1.619, 8.174], [-6.08, 3.068, 7.955], [-3.021, 2.987, 9.112], [-3.237, -0.632, 9.489], [-0.816, 3.176, 9.381], [-5.008, 2.66, 9.608], [-2.466, 1.765, 10.614], [-3.399, 0.13, 11.416], [-6.051, 2.928, 11.34], [-0.699, 2.742, 11.426], [-7.232, 1.211, 11.87], [-2.104, 4.203, 12.046], [-7.974, -1.902, 11.642], [-5.241, -0.821, 11.658], [-4.55, 1.751, 12.209], [-5.892, 0.305, 13.491], [-3.282, 2.902, 13.674], [-0.575, -0.123, 13.423], [-0.526, 2.733, 14.418], [-3.246, 0.084, 14.43], [-6.04, 3.038, 14.444], [-7.328, 1.494, 15.951], [-4.643, -1.254, 16.004], [-1.912, 1.451, 16.015], [-1.935, 4.239, 16.573], [-7.329, -1.307, 16.66], [-4.615, 1.561, 16.584], [-7.335, 1.511, 18.774], [-4.631, -1.317, 18.799], [-1.932, 1.511, 18.804], [-1.93, 4.319, 19.422], [-7.326, -1.294, 19.455], [-4.639, 1.491, 19.432], [-0.58, 2.924, 21.054], [-5.978, 2.902, 21.069], [-3.28, 0.106, 21.08], [-0.572, 0.109, 21.722], [-5.982, 0.103, 21.744], [-3.286, 2.915, 21.693], [-3.29, 0.097, 23.929], [-0.553, 2.884, 23.858], [-5.976, 2.967, 23.896], [-3.283, 2.886, 24.471], [-0.55, 0.113, 24.531], [-5.988, 0.14, 24.584], [-1.862, 4.2, 26.018], [-7.308, -1.287, 26.266], [-4.716, 1.662, 26.172]]}}], "notes_on_the_results": {"notes": ["in cell 1 one or more of the contact's atoms have at least four O neighbours, as in their oxide, which the mixed layer's thickness can miss; the barrier is that of this reacted interface", "in cell 1 the two interfaces together hold much more O than the semiconductor's formula gives, as the search could add and remove atoms; a real contact with less O to draw on could have another barrier", "at electron barriers under 0.37 eV the Fermi level is inside r²SCAN's own conduction band, whose electrons may hold the barrier up", "in its cell the two crystals have mixed, so the interface isn't abrupt: the barrier there is that of the mixed layer found, and not of the contact's own crystal and face, and the interface energy includes the heat of that reaction, as far as this thin cell and short search let it go", "the search could add or remove atoms at the chemical potentials given, as if from a reservoir, and the interface energy includes what that gained; had the two crystals been their only source, with pure elements left over, the same cells would give −1.14 J/m², or less if those elements reacted in turn"]}, "run_times": ["structure search with the learned potential PET-MAD (132 atoms): 1,017 s on 16 vCPUs (AMD EPYC).", "r²SCAN relaxation in our DFT code (132 atoms): 395 s on 16 vCPUs (Intel Xeon).", "r²SCAN single point in our DFT code (132 atoms): 1,065 s on 16 vCPUs (Intel Xeon)."]}